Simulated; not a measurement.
{"material": "P6₃/mmc Ta₂GaC(0001) on Pm-3m VTc(111)", "family": "joints between two conductors", "design": {"substrate": "VTc", "film": "Ta2GaC", "fit": 1}, "method": "One abrupt interface between two stoichiometric slabs in vacuum, at 0 K, with the film strained to the substrate. Indices are on the axes of each space group's standard setting. Each crystal was relaxed beforehand in r²SCAN+rVV10 in VASP. The learned potential PET-MAD ranked its faces and endings, and with D3 chose the arrangement, and but for magnetic metals and some other magnets set the film's thinning and inner displacements and each slab's far face, which DFT holds as they are. r²SCAN+rVV10 in our DFT code (PAW, 480 eV, dipole correction) relaxed up to 6 Å on each side of the interface, and the same atoms of each slab alone, for up to three pairs of endings. The values are those of the pair with the highest work of separation less the cost of its two cuts, which is the potential's less what the bare slabs gain in DFT.", "check_against_measurements": {"summary": "The works were compared with published values for 30 pairs. The 6 pairs of solid elements, whose values rest on estimated surface energies, were 0.27 J/m² off (root mean square), but the 24 of a metal on a carbide, nitride or boride, mostly measured as liquid drops and then raised by 28% (the median by which the solid metals' calculated surface energies exceed their liquids' measured surface tensions), were 1.3 J/m² too high on average, and their differences hardly beat predicting none (1.15 against 1.26 J/m²). The work functions of 41 faces, nearly all of elements, were 0.31 eV off, and 0.11 eV too low on average. Works between other compounds, and the distance, are unchecked. About a fifth of the library was added after this comparison: most of its magnets, ordered alloys and semimetals, every crystal of over 24 atoms, and those with Pr, Nd or a noble gas.", "properties": {"work of separation": {"bar": "missed, with an error in a change of 1.18 J/m², against a bar of 0.45 and 1.44 for predicting no change", "least_change_taken_as_resolved": "1.45 J/m²"}, "contact potential": {"bar": "missed, with an error in a change of 0.41 eV, against a bar of 0.30 and 0.82 for predicting no change", "least_change_taken_as_resolved": "0.45 eV"}}}, "warnings": ["Nothing tests how far the two crystals would react in time, or whether this interface could be grown. Other faces, endings or oxygen contents can give very different values."], "substrate": {"formula": "VTc", "space_group": "Pm-3m", "lattice_lengths_A": [3.003, 3.003, 3.003], "face": "(111)", "cells_in_the_ending": 1, "outer_planes_before_relaxing": "Tc, V at 0.9 Å, Tc at 1.7 Å, V at 2.6 Å", "on_the_relaxed_bare_face": "each element's outermost atom lies at a depth of 0.0 Å for Tc and 0.7 Å for V", "bare_work_function_eV": 4.17}, "film": {"formula": "Ta2GaC", "space_group": "P6_3/mmc", "lattice_lengths_A": [3.097, 3.097, 13.534], "face": "(0001)", "cells_in_the_ending": 1, "outer_planes_before_relaxing": "Ta, C at 1.2 Å, Ta at 2.5 Å", "on_the_relaxed_bare_face": "each element's outermost atom lies at a depth of 0.0 Å for Ta, 1.1 Å for C and 4.4 Å for Ga", "note": "The lattice lengths are the unstrained crystal's, and the bare levels the strained film's.", "bare_work_function_eV": 4.97}, "fit": "7 cells of Ta₂GaC(0001) on 4 of VTc(111), with [1-540] along [10-1], in 62.5 Å² and 112 atoms; the film is strained by +3.7% and +3.7% in the plane and −3.8% along its normal", "values": {"work_of_separation_J_per_m2": 4.68, "shortest_distance_across_A": 2.41, "contact_potential_eV": 0.8}, "standard_errors": {"work_of_separation_J_per_m2": 0.01, "contact_potential_eV": 0.3}, "definitions": {"work_of_separation_J_per_m2": "The energy to part the interface into two relaxed slabs, with the film still strained.", "shortest_distance_across_A": "The shortest distance between an atom of the substrate and one of the film.", "contact_potential_eV": "The film's work function less the substrate's, on the bare faces that join.", "standard_errors": "Rough allowances for tied endings, a field in a slab, charge in r²SCAN's bands or a semimetal's gap on the k-mesh. They aren't statistical, and leave out the method's own error."}, "search": ["the learned potential PET-MAD, with D3's dispersion, relaxed 64 placings of 4 pairs of endings, and has a work of separation of 5.23 J/m² for this one", "VTc ends, before relaxing and in one cell of its face, in Tc, V at 0.9 Å, Tc at 1.7 Å, V at 2.6 Å", "Ta₂GaC ends, before relaxing and in one cell of its face, in Ta, C at 1.2 Å, Ta at 2.5 Å"], "other_endings": ["in the same DFT with Ta₂GaC ending in Ga, Ta at 2.1 Å, which ranks 0.06 J/m² behind: contact potential +0.19 eV and work of separation 4.65 J/m², with a bare work function of 4.36 eV for Ta₂GaC and Ga–V nearest across (its joined cell's furthest atom, of Ga, moved 1.32 Å; less sure, for a rearranged joined cell)", "in the same DFT with VTc ending in V, Tc at 0.9 Å, V at 1.7 Å, Tc at 2.6 Å, which ranks 0.25 J/m² behind: contact potential +0.97 eV and work of separation 4.41 J/m², with a bare work function of 4.00 eV for VTc and Ta–V nearest across (its joined cell's furthest atom, of V, moved 0.43 Å)", "another pair of endings ties with the first, in this ranking or in the potential's alone, so its values could have come first"], "bonding": "shortest distance across 2.41 Å (Ta–Tc, the film's atom first); contacts within 1.17 times their covalent radii and 0.7 Å of both atoms' shortest: Ta–Tc 14.4 per nm² at 2.41–3.21 Å, Ta–V 8.0 per nm² at 2.86–3.15 Å", "structure": {"cell_A": [[8.494, 0.0, 0.0], [-4.247, 7.356, 0.0], [0.0, 0.0, 38.4]], "symbols": "V Tc V Tc V Tc V Tc V Tc V Tc V Tc V Tc V Tc V Tc V Tc V Tc V Tc V Tc V Tc V Tc V Tc V Tc V Tc V Tc V Tc V Tc V Tc V Tc V Tc V Tc V Tc V Tc Ga Ta C Ta Ga Ta C Ta Ga Ta C Ta Ga Ta C Ta Ga Ta C Ta Ga Ta C Ta Ga Ta C Ta Ga Ta C Ta Ga Ta C Ta Ga Ta C Ta Ga Ta C Ta Ga Ta C Ta Ga Ta C Ta Ga Ta C Ta", "substrate_atoms": 56, "positions_from_the_learned_potential_A": [[0.0, 2.45, 7.29], [2.12, 1.23, 8.03], [-4.25, 7.36, 8.73], [-0.0, 2.45, 9.65], [2.12, 1.23, 10.54], [4.25, 7.36, 11.37], [0.0, 2.45, 12.24], [2.13, 1.23, 13.09], [0.01, 0.01, 13.96], [-0.0, 2.46, 14.81], [2.13, 1.24, 15.64], [0.03, 0.04, 16.53], [0.03, 2.41, 17.46], [2.29, 1.26, 18.07], [-2.12, 6.13, 7.29], [-0.0, 4.9, 8.03], [-2.12, 3.68, 8.73], [-2.12, 6.13, 9.65], [-0.0, 4.9, 10.54], [6.37, 3.68, 11.37], [-2.12, 6.13, 12.24], [-0.0, 4.9, 13.09], [6.36, 3.68, 13.97], [-2.13, 6.12, 14.81], [-0.02, 4.88, 15.63], [6.36, 3.68, 16.57], [-2.14, 6.15, 17.42], [-0.03, 4.88, 18.06], [4.25, 2.45, 7.29], [6.37, 1.23, 8.03], [0.0, 7.36, 8.73], [4.25, 2.45, 9.65], [6.37, 1.23, 10.54], [-0.0, 7.36, 11.37], [4.25, 2.45, 12.24], [6.37, 1.23, 13.09], [4.25, 0.0, 13.97], [4.25, 2.46, 14.82], [6.38, 1.24, 15.65], [-0.0, 7.34, 16.48], [4.31, 2.52, 17.46], [6.39, 1.1, 18.08], [2.13, 6.13, 7.29], [4.25, 4.9, 8.03], [2.13, 3.68, 8.73], [2.12, 6.13, 9.65], [4.25, 4.9, 10.54], [2.12, 3.68, 11.37], [2.12, 6.13, 12.24], [4.25, 4.9, 13.08], [2.13, 3.68, 13.95], [2.13, 6.13, 14.79], [4.25, 4.91, 15.64], [2.12, 3.67, 16.54], [2.05, 6.11, 17.31], [4.14, 5.03, 17.96], [2.07, 1.89, 31.11], [1.46, 3.65, 29.03], [3.28, 3.3, 27.85], [2.06, 1.9, 26.65], [1.46, 3.65, 24.58], [2.02, 1.91, 22.45], [3.26, 3.25, 21.31], [1.51, 3.62, 19.89], [-0.36, 3.99, 31.11], [-0.97, 5.75, 29.03], [0.85, 5.4, 27.85], [-0.37, 4.0, 26.65], [-0.97, 5.75, 24.58], [-0.33, 3.98, 22.46], [0.84, 5.37, 21.29], [-1.01, 5.8, 20.18], [7.53, 0.84, 31.11], [6.92, 2.6, 29.03], [0.24, 2.25, 27.85], [7.52, 0.85, 26.65], [6.92, 2.6, 24.58], [7.53, 0.86, 22.46], [0.26, 2.26, 21.21], [6.94, 2.66, 20.04], [-2.78, 6.1, 31.11], [0.85, 0.5, 29.03], [2.67, 0.15, 27.85], [-2.79, 6.1, 26.65], [0.85, 0.5, 24.58], [-2.8, 6.16, 22.51], [2.63, 0.19, 21.32], [0.78, 0.47, 19.98], [5.1, 2.94, 31.11], [4.49, 4.7, 29.03], [-2.18, 4.35, 27.85], [5.1, 2.95, 26.65], [4.49, 4.7, 24.58], [5.14, 2.92, 22.5], [-2.14, 4.37, 21.35], [4.5, 4.69, 20.32], [0.25, 7.15, 31.11], [3.89, 1.55, 29.03], [5.71, 1.2, 27.85], [0.24, 7.15, 26.65], [3.88, 1.55, 24.58], [0.25, 7.16, 22.49], [5.74, 1.19, 21.32], [3.91, 1.54, 20.14], [2.68, 5.05, 31.11], [2.07, 6.8, 29.03], [3.89, 6.45, 27.85], [2.67, 5.05, 26.65], [2.06, 6.8, 24.58], [2.62, 5.02, 22.48], [3.85, 6.47, 21.34], [2.05, 6.76, 20.11]], "relaxed_positions_A": [[0.0, 2.45, 7.29], [2.12, 1.23, 8.03], [-4.25, 7.36, 8.73], [-0.0, 2.45, 9.65], [2.12, 1.23, 10.54], [4.25, 7.36, 11.37], [0.0, 2.45, 12.24], [2.11, 1.23, 13.13], [-0.0, 0.01, 13.98], [-0.02, 2.46, 14.84], [2.11, 1.22, 15.68], [0.01, 0.03, 16.57], [0.01, 2.41, 17.49], [2.25, 1.31, 18.11], [-2.12, 6.13, 7.29], [-0.0, 4.9, 8.03], [-2.12, 3.68, 8.73], [-2.12, 6.13, 9.65], [-0.0, 4.9, 10.54], [6.37, 3.68, 11.37], [-2.12, 6.13, 12.24], [-0.01, 4.91, 13.13], [6.36, 3.68, 13.98], [-2.14, 6.13, 14.84], [-0.04, 4.89, 15.67], [6.34, 3.69, 16.58], [-2.16, 6.15, 17.52], [-0.07, 4.85, 18.11], [4.25, 2.45, 7.29], [6.37, 1.23, 8.03], [0.0, 7.36, 8.73], [4.25, 2.45, 9.65], [6.37, 1.23, 10.54], [-0.0, 7.36, 11.37], [4.25, 2.45, 12.24], [6.36, 1.23, 13.13], [4.24, 0.0, 14.0], [4.23, 2.46, 14.84], [6.35, 1.25, 15.69], [-0.03, 7.35, 16.58], [4.31, 2.54, 17.5], [6.37, 1.11, 18.13], [2.13, 6.13, 7.29], [4.25, 4.9, 8.03], [2.13, 3.68, 8.73], [2.12, 6.13, 9.65], [4.25, 4.9, 10.54], [2.12, 3.68, 11.37], [2.12, 6.13, 12.24], [4.24, 4.91, 13.12], [2.11, 3.68, 13.98], [2.11, 6.14, 14.82], [4.24, 4.91, 15.66], [2.1, 3.68, 16.55], [2.04, 6.12, 17.37], [4.09, 5.03, 18.01], [2.1, 1.9, 31.16], [1.48, 3.66, 29.08], [3.3, 3.31, 27.9], [2.09, 1.91, 26.7], [1.48, 3.66, 24.63], [2.05, 1.92, 22.51], [3.28, 3.27, 21.36], [1.52, 3.65, 19.96], [-0.33, 4.01, 31.16], [-0.94, 5.76, 29.08], [0.88, 5.41, 27.9], [-0.34, 4.01, 26.7], [-0.95, 5.76, 24.63], [-0.32, 3.99, 22.52], [0.86, 5.38, 21.35], [-0.99, 5.81, 20.23], [7.56, 0.85, 31.16], [6.94, 2.61, 29.08], [0.27, 2.26, 27.9], [7.55, 0.86, 26.7], [6.94, 2.61, 24.63], [7.55, 0.87, 22.52], [0.28, 2.27, 21.26], [6.94, 2.67, 20.09], [-2.76, 6.11, 31.16], [0.88, 0.51, 29.08], [2.7, 0.16, 27.9], [-2.77, 6.11, 26.7], [0.87, 0.51, 24.63], [-2.78, 6.15, 22.57], [2.66, 0.21, 21.38], [0.82, 0.48, 20.06], [5.13, 2.95, 31.16], [4.52, 4.71, 29.08], [-2.16, 4.36, 27.9], [5.12, 2.96, 26.7], [4.51, 4.71, 24.63], [5.15, 2.94, 22.56], [-2.11, 4.37, 21.39], [4.53, 4.71, 20.36], [0.28, 7.16, 31.16], [3.91, 1.56, 29.08], [5.73, 1.21, 27.9], [0.27, 7.16, 26.7], [3.91, 1.56, 24.63], [0.27, 7.17, 22.56], [5.76, 1.2, 21.37], [3.94, 1.56, 20.17], [2.7, 5.06, 31.16], [2.09, 6.81, 29.08], [3.91, 6.46, 27.9], [2.69, 5.06, 26.7], [2.09, 6.81, 24.63], [2.65, 5.03, 22.55], [3.88, 6.47, 21.4], [2.1, 6.76, 20.18]], "largest_force_eV_per_A": 0.052}, "run_times": ["structure search with the learned potential PET-MAD and D3 (112 atoms): 259 s on 16 vCPUs (AMD EPYC).", "r²SCAN+rVV10 relaxation of a slab in our DFT code, 7 runs (56 to 112 atoms): 38 to 213 s each on 16 vCPUs (AMD EPYC, Intel Xeon).", "r²SCAN+rVV10 single point of a slab in our DFT code, 7 runs (56 to 112 atoms): 34 to 270 s each on 16 vCPUs (AMD EPYC)."]}